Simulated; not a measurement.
{"formula": "AlTaO4", "space_group": "Pbcn", "property": "a calculation that gave no result", "of": {"calculation": "a search for hops in a learned potential", "settings": {"ion": "O", "by": "interstitial"}}, "method": {"name": "a search for hops in a learned potential, for the crystal as relaxed in r²SCAN", "program": "UPET 0.3.1, and the DFT code"}, "notes": ["The remaining notes are on the crystal's structure and ground state.", "In a wide-gap oxide of Ti, V, Nb, Ta, Mo or W, the gap in r²SCAN is typically 0 to 15% below the measured edge of absorption, by our tests."], "structure": {"cell": {"a": 4.473, "b": 11.286, "c": 4.759}, "sites": [["Al", "4c", 0, 0.0651, 0.25], ["Ta", "4c", 0, 0.3319, 0.25], ["O", "8d", 0.2261, 0.1873, 0.081], ["O", "8d", 0.2329, 0.0573, 0.5771]], "relaxed_in": "r²SCAN", "starting_structure": "a measured one from the Crystallography Open Database"}, "ground_state": {"method": "r²SCAN", "program": "dft", "energy_above_hull_meV_per_atom": 0, "magnetic_order": "none"}, "notes_on_the_results": {"notes": ["No barrier is given for interstitial O, since the search in the learned potential failed to reach the saddle of a hop that may decide the barrier, and a second search, in PET-OMat, gave no sound path either. So DFT had no sound path to calculate. The search ran in the learned potential PET-MAD, in a supercell of 96 atoms that repeats every 9.5 Å, with the crystal's lattice held. The interstitial and its saddles were then relaxed again in a cell of 288 atoms (14.8 Å), whose energies are given. The potential has no notion of charge. The interstitial can rest in several forms. Form A is a pair of O atoms 1.45 Å apart that share one O2 site. Form B, which is 0.02 eV higher, is at (0.32, 0.14, 0.14), with 1 Al at 1.85 Å, 1 Ta at 2.11 Å and 1 O at 1.44 Å. Form C, which is 0.02 eV higher, is at (0.67, 0.27, 0.03), with 2 Ta at 2.03 to 2.07 Å and 1 O at 1.44 Å. Form D, which is 0.26 eV higher, is at (0.05, 0.48, 0.02), with 2 Ta at 2.05 to 2.33 Å, 1 O at 1.48 Å and 1 more O at 2.05 Å. Form E, which is 0.35 eV higher, is at (0.39, 0.21, 0.14), with 2 Ta at 2.04 to 2.27 Å and 1 O at 1.46 Å. Form F, which is 0.48 eV higher, is at (0.33, 0.23, 0.29), with 2 Ta at 1.98 to 2.25 Å and 1 O at 1.45 Å. Energies are counted from the interstitial's lowest form. The interstitial's lowest hops are one from form C to form E, of 0.85 Å, with its saddle at 0.41 eV; one from form A to form D, in which the interstitial only turns in place, 2 atoms moving by 1.09 and 0.78 Å, at 0.58 eV; one from form E to form F, in which 2 atoms move together, by 2.65 and 0.85 Å, at 0.67 eV; one from form B to form E, of 0.85 Å, at 0.67 eV; one from form C to form E, of 2.19 Å, at 0.96 eV in the smaller cell. A saddle that is given only for the smaller cell couldn't be followed into the larger. Of 80 candidate hops, 10 were followed to a saddle. As the potential relaxes them, without DFT, the hops that it followed to a saddle cross the crystal in the ac plane at 1.00 eV, which is at best an upper limit. That figure doesn't count as a value. As the potential relaxes it, a form of the interstitial has equivalent places 0.6 Å apart, which the search counts as one. No saddle was sought for the step between them, so if the path needs that step, the barrier may be higher. Halfway along, and roughly relaxed by the potential in the smaller cell, 3 hops whose saddles weren't reached lie at 0.03 eV, 0.03 eV and 0.23 eV (though its saddle is probably over 0.30). The search broke down there, so that is no result. 2 of their bands had their highest images at 47.13 eV and 1.92 eV when given up, which is no result either. The search was then repeated with PET-OMat as the potential. As the potential relaxes them, without DFT, the hops that it followed to a saddle cross the crystal along c at 0.52 eV, which is at best an upper limit. That figure doesn't count as a value. Halfway along, and roughly relaxed by the potential in the smaller cell, one hop whose saddle wasn't reached lies at 0.09 eV (though its saddle is probably over 0.18). The search broke down there, so that is no result. Its band had its highest image at 13.05 eV when given up, which is no result either. Every barrier, place, length and energy here, but the perfect crystal's, comes from structures that the learned potential relaxed and DFT didn't. Fixed settings of the search for hops, unless a run says otherwise: BFGS relaxes the defect's forms to 0.015 eV/Å or for 150 steps, whichever comes first. A band starts with 5 to 9 images between its ends, and has springs of 1 eV/Å² and the improved tangent. FIRE moves it to 0.3 eV/Å or for 25 steps, and then, with its top image climbing and looser limits for the others, to 0.04 eV/Å or for 80 steps. A band that passes a resting place is split there. A top image that hasn't settled is then moved on its own, by BFGS. A hop is given up if its ends relax to other places, if over 0.12 eV/Å is left on its top image, or if an atom jumps over 2.2 Å between images. In a larger cell BFGS relaxes each form and saddle to 0.01 eV/Å or for 110 steps, with a saddle kept from moving along its band. Any band still running 120 minutes into the search is stopped, and so is any relaxation at 180 minutes. Within one search, any second potential only recalculates the energies, with no atom moved, and its figures aren't given here."]}, "run_times": {"this_calculation": ["The learned potential PET-MAD, relaxations and nudged elastic bands for an interstitial's hops (97 atoms, at least 10 paths, minima and saddles relaxed again with 289 atoms): 2.1 h on 16 vCPUs (AMD EPYC).", "The learned potential PET-OMat, relaxations and nudged elastic bands for an interstitial's hops (97 atoms, at least 21 paths, minima and saddles relaxed again with 289 atoms): 1.8 h on 16 vCPUs (Intel Xeon).", "Together these used 62 vCPU-hours."]}}